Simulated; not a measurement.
{"formula": "Cs2PdIrO6", "space_group": "P-3m1", "property": "relaxed structure and formation energy", "method": {"name": "r²SCAN", "program": "dft", "known_error": "On oxides and halides in our tests, it missed measured formation enthalpies by 0.07 eV per atom and volumes by 1% on average. Its competing phases and elements may have used any of our builds. Put on one zero, their energies agreed within 0.13 meV per atom in nine of ten, but about one magnetic run in fifty ended in another state."}, "notes": ["A learned potential took the relaxation's first steps, and DFT finished it. No distortion of lower symmetry was looked for, except any that an order of spins or orbitals brings, so the crystal may be unstable against one.", "The values with spin–orbit coupling rest on a further run, with no atom moved and the spins started along c. All the others leave it out.", "The hull is built from a list of measured and predicted phases of these elements, in the same method. Most of those were relaxed by a learned potential and then loosely by DFT, which in a few left the potential's cell as it was.", "In our tests the cohesive energies of 22 transition metals missed by 0.4 eV per atom on average, and a compound carries its elements' errors in proportion.", "The formation energy is relative to bcc Cs, fcc Pd (ferromagnetic in r²SCAN, unlike the real metal; the moments lower that metal by about 10 meV per Pd atom), fcc Ir and O₂ molecules.", "Our list of phases has no other structure of this formula, so none was compared.", "Its gap is called direct or indirect in the zone of the magnetic cell, which is twice as large as the crystal's primitive cell and folds its bands.", "With spin–orbit coupling a gap in r²SCAN is usually too narrow, so it needn't be nearer the real one than the gap without.", "The magnetic orders were compared without spin–orbit coupling, which is strong on Ir, and can change which is lowest.", "r²SCAN can choose the wrong magnetic order, or give one to a crystal that really has none."], "caution": "Some of these results are doubtful; see the notes after them.", "structure": {"cell": {"a": 6.362, "c": 5.287}, "sites": [["Cs", "2d", "1/3", "2/3", 0.2311], ["Pd", "1a", 0, 0, 0], ["Ir", "1b", 0, 0, 0.5], ["O", "6i", 0.1338, 0.8662, 0.7389]], "relaxed_in": "r²SCAN", "before_relaxation": {"source": "a calculated one from the Alexandria database", "space_group": "P-3m1", "cell": {"a": 6.49, "c": 5.361}, "sites": [["Cs", "2d", "1/3", "2/3", 0.2336], ["Pd", "1a", 0, 0, 0], ["Ir", "1b", 0, 0, 0.5], ["O", "6i", 0.1335, 0.8665, 0.7374]]}}, "values": {"formation_energy_eV_per_atom": -1.038, "energy_above_hull_meV_per_atom": 6, "cohesive_energy_eV_per_atom": 4.0, "band_gap_eV": 0.93, "gap_is_direct": false, "least_direct_gap_eV": 0.97, "density_g_per_cm3": 5.92, "volume_Å3_per_atom": 18.54, "magnetic_order": "antiferromagnetic", "kind_of_order_is_decided_in_this_method": true, "net_moment_μB_per_formula_unit": 0.0, "formation_energy_with_spin_orbit_eV_per_atom": -1.045, "band_gap_with_spin_orbit_eV": 0.66, "dimensions_of_bonding": 3, "is_polar": false, "nearest_neighbours_Å": {"Ir–O": 1.94, "Pd–O": 2.02, "Cs–O": 3.21}, "neighbours": {"Cs": "12 O (6 at 3.21, 3 at 3.41 and 3 at 3.47 Å) [distorted CsO₁₂ anticuboctahedron]", "Pd": "6 O at 2.02 Å [PdO₆ octahedron, angles 78 to 102°]", "Ir": "6 O at 1.94 Å [IrO₆ octahedron, angles 82 to 98°]", "O": "1 Ir at 1.94 Å, 1 Pd at 2.02 Å (Ir–O–Pd 84°) and 4 Cs (2 at 3.21, 1 at 3.41 and 1 at 3.47 Å)"}, "shortest_distances_of_other_pairs_Å": {"Pd–Ir": 2.64, "Cs–Pd": 3.87, "Cs–Ir": 3.94}, "lowest_mixture_of_other_formulas": [{"formula": "Cs3IrO5", "space_group": "Cmcm", "share_of_atoms": 0.45, "formation_energy_eV_per_atom": -1.322, "structure_is_from": "our own calculations"}, {"formula": "CsPd4O8", "space_group": "R-3m", "share_of_atoms": 0.325, "formation_energy_eV_per_atom": -0.666, "structure_is_from": "Alexandria"}, {"formula": "CsIr2O6", "space_group": "Fd-3m", "share_of_atoms": 0.225, "formation_energy_eV_per_atom": -1.035, "structure_is_from": "Alexandria"}], "energy_above_that_mixture_meV_per_atom": 6}, "notes_on_the_results": {"notes": ["Through its 6 O, Pd shares faces with 2 Ir. Through its 6 O, Ir shares faces with 2 Pd. That count leaves out Cs.", "Without a U, the gap in r²SCAN of a compound with moments on an open d shell can be several times too narrow."]}, "run_times": {"relaxation_and_ground_state": ["The learned potential PET-MAD, first guess at the structure, which DFT may not use (10 atoms): 11 s on 4 vCPUs (Intel Xeon).", "r²SCAN single point, 7 runs: from 6 s (10 atoms, 80 k-points, light settings) to 31 s (10 atoms, 288 k-points, spin-polarised) on 4 vCPUs (Intel Xeon), summing to 1.8 min.", "r²SCAN single point, 3 runs (20 atoms, spin-polarised): from 10 s (36 k-points, light settings) to 16 s (144 k-points) on 16 vCPUs, summing to 36 s.", "r²SCAN relaxation, 2 runs (spin-polarised): 7 s (10 atoms, 150 k-points, 6 steps) and 11 s (20 atoms, 48 k-points, 5 steps) on 16 vCPUs (AMD EPYC).", "r²SCAN single point with band energies, 3 runs (20 atoms, spin-polarised): from 7 s (36 k-points, bands at 12 k-points) to 56 s (144 k-points, bands at 112 k-points) on 16 vCPUs, summing to 1.8 min.", "r²SCAN+SOC single point with band energies, 2 runs (20 atoms, 36 k-points): 44 s (bands at 12 k-points) and 69 s (with a search for the band edges over many further k-points) on 16 vCPUs (Intel Xeon).", "Together these used 82 vCPU-minutes."]}}